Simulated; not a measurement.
{"formula": "Ta5CrFe4", "space_group": "P4/mmm", "property": "optical response and colour of a metal", "method": {"name": "r²SCAN", "program": "dft", "known_error": "In our tests on 21 metals, its reflectance near 633 nm missed the measured one by 4 percentage points in the median, but by 19 to 28 in copper, TiN and AuAl₂, and in an earlier test by 38 in VN."}, "notes": ["The spectrum is that of independent particles, without local fields or spin–orbit coupling. The free electrons' damping isn't calculated, but taken as 0.1 eV. The transitions between bands are smeared by 0.1 eV, and their lifetimes, which would smooth peaks and dips, are left out.", "A reflectance is a flat surface's at normal incidence, and the colour is that of its mirror reflection in daylight. They and ε are means over polarisations. The film is free-standing and has that mean ε, and the sunlight is AM1.5G. The sphere is far smaller than the wavelength, and a value for a range is a mean over photon energy.", "These are the figures of the magnetic order that is given, and can change much with that order. The plasma energy and colour can be far off if the moments are false.", "The lowest plasmon is taken as the first energy at which ε₁ rises through zero with an ε₂ under 2, or under 5 if that zero is sharp. The strongest peak of energy loss can lie far higher. Over 8 eV ε₁ often grazes zero, so the plasmon can be many eV wide, and another zero could have counted. Its energy hasn't been tested against measurement.", "The remaining notes are on the crystal's structure and ground state.", "r²SCAN puts the magnetic metals Cr, Fe and Co too low in energy beside many of their compounds, so one that has been made can seem unstable, most of all where that element is among its competing phases.", "r²SCAN can give a metal moments that are too large, or that the real one lacks, and can choose the wrong order."], "values": {"unscreened_plasma_energy_of_free_electrons_eV": 4.07, "least_unscreened_plasma_energy_over_polarisations_eV": 3.16, "polarisation_of_plasmon_and_onset": "across c", "lowest_plasmon_eV": 21.6, "interband_onset_eV": null, "reflectance_percent": {"450 nm": 56, "550 nm": 56, "633 nm": 55, "650 nm": 55}, "permittivity_at_633_nm": {"ε1": 9.1, "ε2": 28}, "interband_ε2": {"0.5 eV": 72, "0.75 eV": 33, "1 eV": 28, "1.25 eV": 31, "1.5 eV": 29, "2 eV": 28, "3 eV": 21, "5 eV": 15}, "colour_CIELAB": {"L*": 80, "a*": 0, "b*": 0, "C*": 0}, "sunlight_absorbed_by_an_opaque_piece_percent": 42, "daylight_through_a_10_nm_film_percent": 16, "width_of_hyperbolic_range_eV": 0.0, "absorption_of_a_small_sphere_in_water_um2_per_um3": {"400 to 700 nm": 9.9, "700 to 1350 nm": 4.4}, "mean_interband_ε2_from_800_to_2500_nm": 34}, "structure": {"cell": {"a": 3.063, "c": 15.338}, "sites": [["Ta", "1a", 0, 0, 0], ["Ta", "2g", 0, 0, 0.2001], ["Ta", "2g", 0, 0, 0.4002], ["Cr", "1d", 0.5, 0.5, 0.5], ["Fe", "2h", 0.5, 0.5, 0.1004], ["Fe", "2h", 0.5, 0.5, 0.299]], "relaxed_in": "r²SCAN", "starting_structure": "a calculated one from the Alexandria database"}, "ground_state": {"method": "r²SCAN", "program": "dft", "energy_above_hull_meV_per_atom": 49, "magnetic_order": "ferrimagnetic"}, "notes_on_the_results": {"notes": ["The free electrons' plasma energy is 4.07 eV (4.5 across c and 3.2 along c). The plasmon is given for light polarised across c, where the crystal conducts best. That polarisation's ε₁ first rises through zero at 0.93 eV, but with an ε₂ of 30 that is too damped to count as a plasmon. The lowest zero that is sharp, or has little loss, is the plasmon at 21.60 eV.", "For light polarised across c, the ε₂ of the transitions between bands is already over 1 at 0.3 eV, the lowest energy that is looked at, so no onset is given. A clear window, in which it stays under 1 just above the plasmon, is looked for only where the plasmon lies under 5 eV.", "The absorption of a small sphere of it in water has no strong, clear peak between 0.5 and 5 eV, but rises to 36 μm² per μm³ by 5 eV. The sphere's plasmon needs ε₁ near −3.5 and a small ε₂.", "From 2.83 eV to 3.37 eV, ε₁ is negative for one polarisation and positive for another, and that is the widest of several such stretches. But to count as hyperbolic it has to be larger in size than ε₂ in both, and no such range is 0.05 eV wide. Within that stretch it comes nearest at 3.17 eV, where ε is 0.42 + 19i across c and −0.41 + 20i along c."]}, "run_times": {"this_property": ["r²SCAN single point with independent-particle optics (10 atoms, 676 k-points, 338-point k-mesh for the optics, 171 bands, k·p interpolation between the k-points, spin-polarised): 77 s on 16 vCPUs (AMD EPYC)."]}}